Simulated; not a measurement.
{"formula": "Gd3Co3Ga", "space_group": "Cmcm", "property": "electric field gradients and quadrupole couplings", "method": {"name": "r²SCAN", "program": "dft", "known_error": "In our tests on 74 crystals, none a known magnet or with a U, 83 quadrupole couplings lay typically 10% from the measured ones, but small ones can be far off, and in four salts with nearly degenerate d orbitals Fe's Mössbauer splittings were mostly 1.6 to 3 times too large."}, "notes": ["The gradients are for atoms at rest. Vzz is the tensor's principal value of largest size. A coupling is the size of eQVzz/h, for the isotope's tabulated quadrupole moment Q (Stone, IAEA, INDC(NDS)-0833, 2021). A site's number counts its element's sites in the structure's order.", "Spin–orbit coupling is left out, which can move the gradients at and beside Gd. In our tests it moved some heavy elements' by next to nothing, and Bi's in Bi₂Se₃ by over half.", "The gradient at Gd1 and Gd2 is less sure than the known error says: in our tests on three metals, Gd's was 0.4 to 1.6 times the measured one.", "The gradients are those of the magnetic state, whose order, uneven filling of the orbitals or slight distortion can give a site a gradient or an asymmetry that the structure's symmetry forbids. Where it makes a site's atoms differ, the largest is given. An NQR line leaves out the hyperfine field of that order, which would split it.", "The remaining notes are on the crystal's structure and ground state.", "r²SCAN puts the magnetic metals Cr, Fe and Co too low in energy beside many of their compounds, so one that has been made can seem unstable, most of all where that element is among its competing phases.", "r²SCAN can give a metal moments that are too large, or that the real one lacks, and can choose the wrong order."], "caution": "Some of these results are doubtful; see the notes after them.", "structure": {"cell": {"a": 4.287, "b": 10.23, "c": 12.595}, "sites": [["Gd", "4c", 0, -0.0143, 0.25], ["Gd", "8f", 0, 0.2737, 0.1058], ["Co", "4c", 0, 0.6683, 0.25], ["Co", "8f", 0, 0.434, 0.5857], ["Ga", "4a", 0, 0, 0]], "relaxed_in": "r²SCAN", "starting_structure": "a calculated one from the Open Quantum Materials Database"}, "values": {"sites": {"Gd1": {"Vzz_1e21_V_per_m2": -5.82, "asymmetry": 0.63, "isotope": "155Gd", "quadrupole_coupling_size_MHz": 179, "highest_NQR_line_MHz": 95.1}, "Gd2": {"Vzz_1e21_V_per_m2": 17.1, "asymmetry": 0.6, "isotope": "155Gd", "quadrupole_coupling_size_MHz": 525, "highest_NQR_line_MHz": 278}, "Co1": {"Vzz_1e21_V_per_m2": -1.53, "asymmetry": 0.64, "isotope": "59Co", "quadrupole_coupling_size_MHz": 15.6, "highest_NQR_line_MHz": 3.19}, "Co2": {"Vzz_1e21_V_per_m2": -3.14, "asymmetry": 0.5, "isotope": "59Co", "quadrupole_coupling_size_MHz": 31.9, "highest_NQR_line_MHz": 6.65}, "Ga": {"Vzz_1e21_V_per_m2": 6.13, "asymmetry": 0.96, "Vzz_axis": "at 87° to its shortest bond (to Co)", "isotope": "69Ga", "quadrupole_coupling_size_MHz": 25.4, "highest_NQR_line_MHz": 14.5}}}, "ground_state": {"method": "r²SCAN", "program": "dft", "energy_above_hull_meV_per_atom": 52, "magnetic_order": "ferrimagnetic"}, "notes_on_the_results": {"notes": ["By Löwdin's projections, Ga's p orbital along the axis of Vzz holds 0.89 electrons, and the two across it 0.92 each on average. These counts move charge from anions to cations, so they compare only between sites with like neighbours, and to about 0.03 electron. In our tests an imbalance of under 0.2 electron followed the gradient poorly.", "At Gd1, Gd2, Co1 and Co2, a coarser mesh of k-points may change the gradient by up to a quarter, or by 0.04 × 10²¹ V/m² where it is small.", "Where the asymmetry is near 1, Vzz's sign and axis say little."]}, "run_times": {"this_property": ["r²SCAN single point with electric field gradients, 2 runs (14 atoms, spin-polarised): 98 s (324 k-points) and 2.5 min (768 k-points) on 16 vCPUs (AMD EPYC).", "r²SCAN single point (14 atoms, 324 k-points, spin-polarised): 1.7 min on 16 vCPUs (AMD EPYC).", "Together these used 94 vCPU-minutes."]}}